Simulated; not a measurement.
{"formula": "AlSb", "space_group": "P6_3mc", "property": "point defect", "of": {"defect": "N on Sb's site"}, "method": {"name": "HSE06 supercell at one k-point, with the atoms held where r²SCAN+rVV10 left them after a search in PBEsol, and corrected for its size", "program": "VASP 6.6.1, with our DFT code for the band gap and the permittivities, and pydefect 0.10.1 for the correction"}, "notes": ["Charges from +2 to −2 were calculated, in a supercell of 48 atoms whose images lie 11.2 Å apart. There, at one mean-value k-point, away from Γ, VASP relaxed 15 defect structures with PBEsol, and then, with r²SCAN+rVV10, the best at each charge that the defect held. A relaxation stops, often at its first step in the second functional, once it is predicted to gain under 4 meV more in the first or 8 meV in the second, and that gain is counted. One that runs out of steps may have up to 50 meV left. The size correction (after Kumagai and Oba) uses a static permittivity of 11.1 to 11.7 by axis.", "An electron that might trap itself beside it wasn't sought. Only the nearest neighbours are listed, so longer bonds may be left out.", "The remaining notes are on the crystal's structure and ground state.", "The gap in r²SCAN+rVV10 is typically 20 to 30% too narrow, by our tests.", "With spin–orbit coupling a gap in r²SCAN+rVV10 is usually too narrow, so it needn't be nearer the real one than the gap without."], "structure": {"cell": {"a": 4.339, "c": 7.156}, "sites": [["Al", "2b", "1/3", "2/3", 0], ["Sb", "2b", "1/3", "2/3", 0.3736]], "relaxed_in": "r²SCAN+rVV10", "starting_structure": "a calculated one from the Materials Project"}, "values": {"host_band_gap_eV": 1.64, "stable_charges": [0, -1], "transition_levels": [{"charges": "0/-1", "above_valence_band_eV": 1.34, "below_conduction_band_eV": 0.29}]}, "ground_state": {"method": "r²SCAN+rVV10", "program": "our DFT code", "energy_above_hull_meV_per_atom": 7, "magnetic_order": "none"}, "notes_on_the_results": {"notes": ["VASP then ran HSE06 on three of the defect's structures and on the perfect cell, with the atoms held. Those are the states that were stable in r²SCAN or might become so, and the hybrid hasn't tested any other charge. The valence-band top is the perfect cell's highest level, moved by r²SCAN's step from its k-point to the true top, and the gap of 1.6 eV is HSE06's by our DFT code. These values leave out spin–orbit coupling, which narrows the ground state's gap by 0.22 eV.", "As the Fermi level rises through the gap, the defect's charge goes from 0 to −1. (0/−1) lies 1.34 eV above the valence-band top and 0.29 eV below the conduction-band bottom. No positive state was found to be stable in the gap.", "Counting from the valence-band top, the study from r²SCAN+rVV10's energies, in the same gap, has (0/−1) at 1.26 eV; (−1/−2) at 1.58 eV.", "At a charge of 0, it has 4 Al at 2.03 Å, where Sb had 4 Al at 2.67 Å. At a charge of −1, with one unpaired electron and 45% of the atoms' spin on one N and four Al, it has 4 Al at 2.02 Å, where Sb had 4 Al at 2.67 Å.", "The remaining notes are on the crystal's structure and ground state.", "The crystal lies 7 meV per atom above another structure of this formula, a measured one (COD 9008832) in space group F-43m."], "on_the_method": {"known_error": "This sort of defect wasn't checked systematically, but donors' levels deeper than 0.1 eV were 0.3 eV from measured ones on average, and anion vacancies' 0.5 eV."}}, "run_times": {"this_property": ["Our DFT code, r²SCAN single point, 2 runs (4 atoms): 5 s (108 k-points) and 6 s (486 k-points) on 4 vCPUs (AMD EPYC).", "Our DFT code, r²SCAN single point with band energies, 3 runs (4 atoms): from 5 s (108 k-points, bands at 23 k-points) to 9 s (196 k-points, bands at 4 k-points) on 4 vCPUs, summing to 22 s.", "Our DFT code, HSE06 single point with band energies (4 atoms, 144 k-points, bands at 1 k-point): 10 s on 16 vCPUs (AMD EPYC).", "Our DFT code, r²SCAN DFPT Γ-point phonons, permittivity and Born charges with their ground state (4 atoms, 245 k-points, 600-point k-mesh for the density and further k-points of its own for the field's response): 1.9 min on 4 vCPUs (Intel Xeon).", "pydefect, finite-size charge corrections, 16 runs: 2 to 3 s each on 4 vCPUs, summing to 38 s.", "Its runs, timed or not, include those on the perfect crystal, and the semilocal search for the defect's structures."]}}